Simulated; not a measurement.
{"formula": "CoPS", "space_group": "Pca2_1", "property": "spontaneous polarisation and its reversal", "method": {"name": "r²SCAN, with a search for a non-polar structure from which the Berry phase could be followed, at 0 K", "program": "The DFT code, with our own scripts for that search", "known_error": "In our tests on eight crystals a second program repeated the reference's energy within about 4 meV per atom, but those references all had sound paths to their crystals, and lay less than 200 meV per atom above them."}, "notes": ["The reference was relaxed with its symmetry held, and is given with its own axes, origin and order of sites.", "The search went on to far references, which take a large shear, or a shift of over 1.2 Å for some atom or 0.56 Å as a root mean square.", "Of four far references that were found, DFT was given only the one that a learned potential, PET-OMat, chose after relaxing each itself. No value here is the potential's.", "References were sought only in the crystal's primitive cell. An antipolar order that needs a larger cell wasn't tried, and could lie far lower, even below the crystal.", "The remaining notes are on the crystal's structure and ground state.", "The gap in r²SCAN is typically 20 to 30% too narrow, by our tests."], "caution": "Some of these results are doubtful; see the notes after them.", "structure": {"cell": {"a": 5.401, "b": 5.422, "c": 5.39}, "sites": [["Co", "4a", 0.0044, 0.2464, 0], ["P", "4a", 0.1152, 0.1307, 0.3835], ["S", "4a", 0.1143, 0.6373, 0.1119]], "relaxed_in": "r²SCAN", "starting_structure": "a calculated one from the Open Quantum Materials Database"}, "values": {"spontaneous_polarisation_μC_per_cm2": null, "switching_barrier_upper_bound_meV_per_atom": null, "polar_well_depth_upper_bound_meV_per_atom": null, "ideal_switching_field_upper_bound_MV_per_cm": null, "reference_energy_above_the_crystal_meV_per_atom": 439, "reference_structure": {"space_group": "Pbcm", "cell": {"a": 5.474, "b": 5.457, "c": 6.612}, "sites": [["Co", "4d", 0.246, 0.2005, 0.25], ["P", "4d", 0.1107, 0.5584, 0.25], ["S", "4d", 0.3803, 0.8283, 0.25]]}}, "ground_state": {"method": "r²SCAN", "program": "dft", "energy_above_hull_meV_per_atom": 0, "magnetic_order": "none"}, "notes_on_the_results": {"notes": ["No polarisation or barrier is given. The reference is a non-polar structure halfway to the reversed crystal, but it has no gap, or one under 0.15 eV, in r²SCAN (whose gaps are usually too narrow). Each atom is taken straight to a nearby place of its kind in the reversed copy, so routes on which a group turns far, and most on which layers slide, aren't tried.", "Another reference, in space group Pbcm, lies 638 meV per atom above the crystal. It gives no polarisation, since it has no gap, or one under 0.15 eV, in r²SCAN (whose gaps are usually too narrow).", "Another reference, in space group Pbcm, lies 696 meV per atom above the crystal. It gives no polarisation, since it has no gap, or one under 0.15 eV, in r²SCAN (whose gaps are usually too narrow).", "The reference lies so high that it says little of how firmly the crystal is polar, and no depth is given for the polar well.", "A far one, in space group Cmcm, lies 970 meV per atom above the crystal. It gives no polarisation, since it has no gap, or one under 0.15 eV, in r²SCAN (whose gaps are usually too narrow)."]}, "run_times": {"this_property": ["r²SCAN relaxation, 4 runs (12 atoms, 54 k-points): from 22 s (11 steps) to 39 s (19 steps) on 4 vCPUs (AMD EPYC), summing to 2.0 min.", "r²SCAN relaxation, 7 runs (12 atoms): from 12 s (480 k-points, 2 steps) to 18 s (200 k-points, 9 steps) on 16 vCPUs (AMD EPYC), summing to 1.7 min.", "r²SCAN single point, 2 runs (12 atoms): 31 s (540 k-points) and 32 s (560 k-points) on 4 vCPUs (AMD EPYC).", "The learned potential PET-OMat, screening of polarisation-switching paths (12 atoms, 4 paths): 14 s on 4 vCPUs (Intel Xeon).", "Together these used 41 vCPU-minutes."]}}